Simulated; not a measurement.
{"formula": "Rb2KPuO5", "space_group": "Immm", "property": "relaxed structure and formation energy", "method": {"name": "r²SCAN+U (U = 1 eV on Pu)", "program": "dft", "known_error": "On 18 oxides and halides of Np and Pu in our tests, each left out of the fit of its elements' energies, it missed measured formation enthalpies by 0.04 eV per atom on average, but, partly against estimated enthalpies, it put some halides 0.05 to 0.27 too low."}, "notes": ["A learned potential took the relaxation's first steps, and DFT finished it. No distortion of lower symmetry was looked for, except any that an order of spins or orbitals brings, so the crystal may be unstable against one.", "The values with spin–orbit coupling rest on a further run, with no atom moved and the spins started along c. All the others leave it out.", "The hull is built from a list of measured and predicted phases of these elements, in the same method. Most of those were relaxed by a learned potential and then loosely by DFT, which in a few left the potential's cell as it was.", "The energies of the metals with a U, and of O₂, F₂ and Cl₂, each have a shift that is fitted to measured formation enthalpies.", "The density takes Pu's mass number as 244.", "A label such as O1 counts that element's sites, in the structure's order.", "The formation energy is relative to bcc Rb, bcc K, Pu's fitted energy and O₂'s fitted energy.", "Our list of phases has no other structure of this formula, so none was compared.", "The moments on plutonium are the spins alone, without the orbital moment, which opposes the spin and is usually as large or larger. The real moments on plutonium, and their order, may be quite different, or they may vanish.", "Plutonium has no stable isotope, so this crystal is radioactive.", "Its gap is called direct or indirect in the zone of the magnetic cell, which is twice as large as the crystal's primitive cell and folds its bands.", "The formation energy isn't corrected for spin–orbit coupling.", "In our tests on NpO₂ and PuO₂, the gap in r²SCAN+U was 0.9 to 1.4 eV too narrow (against the measured gaps in McCleskey et al., J. Appl. Phys. 113, 013515, 2013).", "With spin–orbit coupling a gap in r²SCAN+U is usually too narrow, so it needn't be nearer the real one than the gap without.", "r²SCAN+U can choose the wrong magnetic order, or give one to a crystal that really has none."], "caution": "Some of these results are doubtful; see the notes after them.", "structure": {"cell": {"a": 4.308, "b": 6.183, "c": 12.96}, "sites": [["Rb", "4i", 0, 0, 0.2767], ["K", "2b", 0, 0.5, 0.5], ["Pu", "2d", 0.5, 0, 0.5], ["O", "2c", 0.5, 0.5, 0], ["O", "8l", 0, 0.2805, 0.1061]], "relaxed_in": "r²SCAN+U (U = 1 eV on Pu)", "before_relaxation": {"source": "a calculated one from the Alexandria database", "space_group": "Immm", "cell": {"a": 4.328, "b": 6.343, "c": 13.11}, "sites": [["Rb", "4i", 0, 0, 0.276], ["K", "2b", 0, 0.5, 0.5], ["Pu", "2d", 0.5, 0, 0.5], ["O", "2c", 0.5, 0.5, 0], ["O", "8l", 0, 0.2829, 0.1063]]}}, "values": {"formation_energy_eV_per_atom": -2.213, "energy_above_hull_meV_per_atom": 6, "band_gap_eV": 2.03, "gap_is_direct": false, "least_direct_gap_eV": 2.05, "density_g_per_cm3": 5.14, "volume_Å3_per_atom": 19.18, "magnetic_order": "antiferromagnetic", "kind_of_order_is_decided_in_this_method": true, "net_moment_μB_per_formula_unit": 0.0, "band_gap_with_spin_orbit_eV": 1.45, "dimensions_of_bonding": 3, "is_polar": false, "nearest_neighbours_Å": {"Pu–O": 1.93, "Rb–O": 2.81, "K–O": 3.09}, "neighbours": {"Rb": "7 O (2 at 2.81, 1 at 2.89 and 4 at 2.96 Å)", "K": "10 O at 3.09 Å", "Pu": "6 O (4 at 1.93 and 2 at 2.15 Å) [PuO₆ octahedron, uneven bonds]", "O1": "2 Pu at 2.15 Å (180° apart), 2 Rb at 2.89 Å and 2 K at 3.09 Å", "O2": "1 Pu at 1.93 Å, 3 Rb (1 at 2.81 and 2 at 2.96 Å) and 2 K at 3.09 Å"}, "shortest_distances_of_other_pairs_Å": {"Rb–Pu": 3.61, "K–Pu": 3.77, "Rb–Rb": 3.83}, "lowest_mixture_of_other_formulas": [{"formula": "RbK2PuO5", "space_group": "Immm", "share_of_atoms": 0.5, "formation_energy_eV_per_atom": -2.247, "structure_is_from": "Alexandria"}, {"formula": "Rb2PuO4", "space_group": "I4/mmm", "share_of_atoms": 0.292, "formation_energy_eV_per_atom": -2.441, "structure_is_from": "the Materials Project"}, {"formula": "Rb5PuO6", "space_group": "C2/m", "share_of_atoms": 0.167, "formation_energy_eV_per_atom": -2.041, "structure_is_from": "Alexandria"}, {"formula": "RbO2", "space_group": "I4/mmm", "share_of_atoms": 0.042, "formation_energy_eV_per_atom": -1.022, "structure_is_from": "the Materials Project"}], "energy_above_that_mixture_meV_per_atom": 6}, "notes_on_the_results": {"notes": ["Through its 6 O, Pu shares corners with 2 Pu (Pu–O–Pu 180°). That count leaves out Rb and K.", "The relaxed crystal is itself among the listed phases, one from Alexandria.", "Occupations of the f shells' natural orbitals, out of 1 for each spin, with U = 1 eV on Pu: Pu, majority 0.99, 0.57 × 2, 0.36, 0.24, 0.22 × 2 and minority 0.44 × 2, 0.24, 0.22, 0.21, 0.20, 0.00. These 5f orbitals are found without spin–orbit coupling, which would mix them, so the real states are combinations of them.", "The electrons with a U may settle in several states, and this is the lowest that a search found in this cell."]}, "run_times": {"relaxation_and_ground_state": ["The learned potential PET-OMat, first guess at the structure, which DFT may not use (9 atoms): 9 s on 4 vCPUs (AMD EPYC).", "r²SCAN+U single point, 15 runs: from 12 s (9 atoms, 48 k-points, light settings) to 1.7 min (9 atoms, 288 k-points, spin-polarised) on 4 vCPUs (Intel Xeon), summing to 9.8 min.", "r²SCAN+U single point, 2 runs (spin-polarised): 31 s (9 atoms, 48 k-points) and 51 s (18 atoms, 144 k-points) on 16 vCPUs (Intel Xeon).", "r²SCAN+U search for the lowest filling of the orbitals, 2 runs (spin-polarised, light settings): 19 s (18 atoms, 8 k-points) and 74 s (9 atoms, 16 k-points) on 4 vCPUs (Intel Xeon).", "r²SCAN+U relaxation (9 atoms, 48 k-points, spin-polarised, 5 steps): 1.9 min on 4 vCPUs (Intel Xeon).", "r²SCAN+U single point with band energies, 3 runs (18 atoms, spin-polarised): from 24 s (3×3×3 k-mesh, bands at 12 k-points) to 35 s (144 k-points, bands at 77 k-points) on 16 vCPUs, summing to 86 s.", "r²SCAN+U+SOC single point with band energies, 2 runs (18 atoms, 3×3×3 k-mesh): 2.1 min (bands at 12 k-points) and 17 min (with a search for the band edges over many further k-points) on 16 vCPUs (Intel Xeon).", "Together these used 6.7 vCPU-hours."]}}